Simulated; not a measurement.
{"formula": "Sr3Ca4Sn4", "space_group": "Immm", "property": "orbital make-up of the electronic states", "method": {"name": "r²SCAN, with Löwdin's projections of the states", "program": "our DFT code", "known_error": "In our tests on 61 crystals, our DFT code and VASP agreed within 0.05 eV on a centre and 1 point on a share nine times in ten, but another choice of orbitals often changes a share by 10 to 60% of itself, and typically moves a centre by 0.1 eV, or by 0.3 for an early metal's d and 0.7 for a metal's p."}, "notes": ["Our DFT code projects the states on free atoms' orbitals, made orthogonal by Löwdin's method, and our own script averages over energy, so counts and shares are approximate.", "A shell's centre is the mean energy of the middle 80% of its filled states, over all its element's atoms, and its marks are the means around their 10% and 90% points. Its count includes its share of the bonds, so a formally empty shell has one too.", "Energies are from the valence-band top, and states are counted down to −17 eV. A shell may have gaps between its marks, so its centre is a mean and needn't be a level. Weight in a distant band can pull a mark far out, and the centre too.", "The shares of the highest filled and the lowest empty state are means over any states that are degenerate with them. Those within 0.3 eV can differ, since a flatter band nearby can outweigh that state.", "The rest of the states lies in shells that aren't named, such as most elements' outer s, or in no orbital, as between the atoms. Most metals' empty p shells aren't projected on, so their neighbours' counts and shares take in part of that weight.", "The empty d shells of Sr and Ca are projected on for the shares, and not for the counts.", "The d shells of Sr and Ca are wide enough to take in part of the neighbours' states, so their weight in the filled states can be too high.", "These states are calculated without spin–orbit coupling, which would split Sn 5p."], "caution": "The crystal's structure or ground state is in some doubt; see the notes after the results.", "values": {"filled_shells": {"Sn 5s": {"electrons_per_atom": 1.7, "centre_eV": -6.82, "lower_mark_eV": -7.7, "upper_mark_eV": -5.0}, "Sn 5p": {"electrons_per_atom": 4.3, "centre_eV": -1.37, "lower_mark_eV": -2.6, "upper_mark_eV": -0.5}}, "shares_within_0.3_eV_of_the_valence_band_top_percent": {"Sn 5p": 58, "Sr 4d": 24, "Ca 3d": 15, "the rest": 4}, "shares_within_0.3_eV_of_the_conduction_band_bottom_percent": {"Sn 5p": 28, "Ca 3d": 27, "Sr 4d": 25, "Sn 5s": 5, "the rest": 15}, "shares_of_the_highest_filled_state_percent": {"Sn 5p": 55, "Sr 4d": 31, "Ca 3d": 13, "the rest": 2}, "shares_of_the_lowest_empty_state_percent": {"Sr 4d": 35, "Sn 5p": 25, "Ca 3d": 20, "Sn 5s": 8, "the rest": 12}}, "structure": {"cell": {"a": 5.211, "b": 8.359, "c": 17.514}, "sites": [["Sr", "2a", 0, 0, 0], ["Sr", "4j", 0.5, 0, 0.3931], ["Ca", "8l", 0, 0.2907, 0.3261], ["Sn", "4h", 0, 0.1827, 0.5], ["Sn", "4i", 0, 0, 0.2103]], "relaxed_in": "r²SCAN", "starting_structure": "a calculated one from the Alexandria database"}, "ground_state": {"method": "r²SCAN", "program": "our DFT code", "energy_above_hull_meV_per_atom": 64, "magnetic_order": "none"}, "notes_on_the_results": {"notes": ["The remaining notes are on the crystal's structure and ground state.", "In r²SCAN, a gap as narrow as this crystal's is often half the real one, or less."]}, "run_times": {"this_property": ["Our DFT code, r²SCAN single point with density of states, 2 runs (11 atoms, 6×6×6 k-mesh, 11×11×11 k-mesh for the density of states): 76 to 77 s each on 16 vCPUs (Intel Xeon).", "Of these, the runs added for the analysis of the shells (methods run: r²SCAN) used 20 vCPU-minutes.", "Of these, the runs added for the analysis of the band edges (methods run: r²SCAN) used 21 vCPU-minutes.", "A calculation may also rest on runs that weren't added for it."]}}